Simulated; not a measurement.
{"formula": "Ti12Sn3Bi", "space_group": "Pmmm", "property": "Bader charges", "method": {"name": "r²SCAN, with Bader's analysis of the density", "program": "our DFT code", "known_error": "In our tests on over 100 crystals, our DFT code's and VASP's mean charges of an element differed by 0.01 e in the median, and by about 0.3 e at most, in perchlorates, where our DFT code's match a calculation with all the electrons."}, "notes": ["A Bader charge is not an oxidation state: in a salt it's usually smaller, and in an alloy it also counts how the atoms share the space.", "Our own script averages the atoms' charges, and gives any maximum of the density on a bond between two like atoms of a non-metal or metalloid to those atoms.", "Electrons between the atoms, as in an electride, count as an atom's unless the density has a maximum there.", "The values leave out spin–orbit coupling.", "The remaining notes are on the crystal's structure and ground state.", "r²SCAN can give a metal moments that are too large, or that the real one lacks, and can choose the wrong order."], "structure": {"cell": {"a": 5.281, "b": 5.282, "c": 10.566}, "sites": [["Ti", "2i", 0.2505, 0, 0], ["Ti", "2j", 0.2444, 0, 0.5], ["Ti", "2r", 0, 0.5, 0.1252], ["Ti", "2r", 0, 0.5, 0.3731], ["Ti", "4v", 0.5, 0.2477, 0.2468], ["Sn", "1f", 0.5, 0.5, 0], ["Sn", "2q", 0, 0, 0.2499], ["Bi", "1h", 0.5, 0.5, 0.5]], "relaxed_in": "r²SCAN", "starting_structure": "a calculated one from the Alexandria database"}, "values": {"mean_charges_e": {"Ti": 0.58, "Sn": -1.79, "Bi": -1.64}, "mean_basin_volumes_Å3": {"Ti": 14.8, "Sn": 29.0, "Bi": 30.2}}, "ground_state": {"method": "r²SCAN", "program": "our DFT code", "energy_above_hull_meV_per_atom": 2, "magnetic_order": "ferromagnetic"}, "run_times": {"this_property": ["Our DFT code, r²SCAN single point with Bader charges (16 atoms, 384 k-points, spin-polarised): 5.2 min on 32 vCPUs (AMD EPYC)."]}}